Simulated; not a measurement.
{"property": "core-level binding energies and their shifts (XPS)", "surface": "α-cristobalite SiO₂(101) with 4.9 single silanols per nm²", "species": "IF5 (iodine pentafluoride), adsorbed whole. No atom of it is within bonding distance of the surface. It accepts 1 hydrogen bond.", "structure_from": "r²SCAN+rVV10 in our DFT code relaxed it, after a search with a learned potential. It's the lowest structure found in which the adsorbate stays whole, and its reactions, which may lead lower, weren't searched for. In that functional it lies at -0.72 eV from the clean slab and the free adsorbate.", "series": ["Core levels after adsorption of fluorinating gases on α-cristobalite SiO₂(101) with 4.9 single silanols per nm², changing the gas", "Core levels after adsorption of the compounds MF5 on α-cristobalite SiO₂(101) with 4.9 single silanols per nm², changing the central atom M", "Core levels after adsorption of IF5 on the metals, nitrides and oxides that meet in selective deposition, changing the surface"], "slab": "The slab was cut from the bulk crystal, with two sheets of tetrahedra. Its lowest layers are held at the bulk's places, and their cut bonds are capped with H. Its top was annealed with the learned potential PET-MAD-S 1.6, and r²SCAN+rVV10 then chose among several forms. Here its cell has 64 O, 32 Si, 16 H, I and 5 F in all, on 1.63 nm², which makes 0.61 of the added species per nm².", "definition": "A binding energy is the energy that takes one electron out of that atom's core shell, with the other electrons relaxed and the nuclei held, as in the main line of an X-ray photoelectron spectrum (XPS). It counts from the clean face's vacuum level, with the substrate's own lines held where they are on the clean face, as spectra are aligned in practice. A measured spectrum counts from the sample's Fermi level, and so lies several eV lower, so it's the distances between the lines here, the substrate's included, that compare with one. A shift is this line less the other, so that a positive one is a higher binding energy. Its initial-state part is the change in the depth of the shell's Kohn–Sham level without a hole, and its final-state part is the rest, which is negative where the hole is better screened. Satellites, multiplets and vibrations are left out.", "method": "Plane-wave PAW DFT in VASP 6.6.1, in r²SCAN, HSE06 and PBEsol, all on that one structure, with a cutoff of 450 eV, real-space projectors, Gaussian smearing of 0.05 eV, the Γ point, and the Coulomb kernel cut off across the vacuum. The PAW files are O, Si_GW, H, I and F. Each energy is the difference of two self-consistent total energies, with and without the hole (ΔSCF). The hole is spherical and has no spin, and the rest of the core is frozen. The runs have no spin. The electron leaves the slab. Our own classical correction turns the thin slab, with a hole in every cell, into a thick solid with one hole. It treats the hole as a charge in a layered dielectric (after Komsa and Pasquarello, Phys. Rev. Lett. 110, 095505, 2013), whose permittivity is the slab's own answer to a field in r²SCAN. With a hole the bands' fillings are held, with few or no empty bands, so VASP's warnings of too few bands and of their order are expected. The energy is minimised until a step gains under 3 meV, or for at most 16 steps (twice, if those still gain over 30), in PBEsol from the ground state's orbitals, and then in each other functional from the last one's. That aims at the state which grows out of the ground state, though where the hole pulls an empty level down, electrons can drift into it. Charges are Bader's, from critic2, and count the hole's own. They're only a rough guide to a shift, since a hole makes its atom's basin swell, and the border between two atoms of one element moves easily. So a species' gain of Bader electrons overstates what the hole draws from the slab, most of all where its atom is bonded to the surface. A bond here is a distance within about 0.4 Å of the sum of two covalent radii.", "scale": "The calculation gives only differences, so each functional is made to match one measured line of each element, which no shift depends on: I 3d5/2 at 627.56 eV in HI gas (as given by Beach, 1985); F 1s at 694.31 eV in HF gas (as given by Beach, 1985); O 1s at 539.9 eV in H2O gas (as given by Ozaki et al., 2016); Si 2p3/2 at 107.1 eV in SiH4 gas (our estimate from the 107.3 eV that Ozaki et al., 2016 give for Si 2p, which we take for the doublet's centre).", "known_errors": "Our lab check was on OH, water and small molecules on oxides, half of them on TiO₂. r²SCAN missed 14 measured shifts between two lines of one element in one sample by 0.30 eV on average, or 11% of their mean size (HSE06 by 0.31 eV and PBEsol by 0.29 eV), and by 1.1 at most, and had the right sign in 14 of the 14 of 0.2 eV or more. It missed 4 distances between lines of unlike elements by 0.34 eV on average, or 0.16% (HSE06 by 0.26 eV and PBEsol by 0.53 eV), and by 0.5 at most. That met our own marks. It had no case like this one, with such a species on this sort of substrate, so these values' errors may be larger. On the molecules by which we chose the PAW files, r²SCAN's shifts differed on average from those of all-electron PySCF, whose whole core relaxes, by 0.05 eV for I (1%; 3 molecules; 0.32 eV in the final-state part alone), 0.03 eV for F (3%; 8 molecules; 0.01 eV in the final-state part alone), 0.03 eV for O (2%; 8 molecules; 0.05 eV in the final-state part alone) and 0.18 eV for Si (7%; 6 molecules; 0.11 eV in the final-state part alone). In tests on a few insulators and semiconductors, a line moved by 0.03 eV on average and 0.16 at most with the holes twice as far apart, at the same coverage (21 holes, in PBEsol); by 0.03 eV on average and 0.10 at most with a thicker slab (9 holes, in PBEsol); by 0.01 eV on average and 0.08 at most with a finer k-mesh (15 holes, in PBEsol); by 0.03 eV on average and 0.13 at most with a cutoff of 600 eV and exact projectors (9 holes, in r²SCAN). Between our thin slabs of one compound, the distance of the substrate's own lines from each other varies by up to about 0.4 eV (0.7 in SrTiO₃). No shift of a surface species from a free molecule was checked against measurements, and such a one also has the error of the face's vacuum level. The lines are for this coverage, and include the field of the species in the other cells. In three PBEsol tests outside metals, a quarter of the coverage moved a line by 0.14 to 0.37 eV, or 14 to 27% of the species' change to the vacuum level. A line also depends on its structure: bonds 0.02 Å shorter moved one molecule's Hf 4f by 0.22 eV.", "substrate": {"about": "Its own lines are of a hole on one atom near the clean slab's middle, which is only 4 Å under its outermost atoms, moved by their initial-state shifts to the mean of that element's atoms there.", "binding_energy_eV": {"Si 2p3/2": {"r²SCAN": 108.64, "HSE06": 108.69, "PBEsol": 108.4}, "O 1s": {"r²SCAN": 537.97, "HSE06": 537.95, "PBEsol": 537.94}}, "electronic_permittivity_in_the_slab's_middle_in_r²SCAN": 2.2, "change_of_the_vacuum_level_from_the_clean_face's_in_r²SCAN_eV": 0.27}, "lines": [{"line": "I 3d5/2", "atom": "I1", "which_is": "I in IF5 (which has no bond to the surface), bonded to 5 F", "atoms_like_it_with_itself": 1, "bond_lengths_ang": {"F": [1.83, 1.89, 1.89, 1.92, 1.95]}, "height_over_the_clean_face's_outermost_heavy_atom_ang": 1.7, "binding_energy_eV": {"r²SCAN": 632.42, "HSE06": 632.55, "PBEsol": 631.75}, "shifts": [{"from": "free IF5's I bonded to 5 F", "eV": {"r²SCAN": -1.09, "HSE06": -1.03, "PBEsol": -1.16}, "initial-state_part_in_r²SCAN_eV": -0.25, "final-state_part_in_r²SCAN_eV": -0.84}], "in_r²SCAN": {"bader_charge_without_and_with_the_hole_e": [3.07, 2.92], "species'_gain_of_bader_electrons_with_the_hole": 0.18, "correction_for_the_hole's_images_already_included_eV": 2.25}}, {"line": "F 1s", "atom": "F2", "which_is": "F in IF5 (which has no bond to the surface), bonded to I", "atoms_like_it_with_itself": 4, "bond_lengths_ang": {"I": [1.89]}, "height_over_the_clean_face's_outermost_heavy_atom_ang": 1.5, "binding_energy_eV": {"r²SCAN": 691.65, "HSE06": 691.62, "PBEsol": 691.55}, "shifts": [{"from": "free IF5's F bonded to I (the mean of 4 such atoms, at 692.85 eV in r²SCAN)", "eV": {"r²SCAN": -1.2, "HSE06": -1.18, "PBEsol": -1.26}, "initial-state_part_in_r²SCAN_eV": -0.35, "final-state_part_in_r²SCAN_eV": -0.85}], "in_r²SCAN": {"bader_charge_without_and_with_the_hole_e": [-0.61, 0.04], "species'_gain_of_bader_electrons_with_the_hole": 0.1, "range_of_the_like_atoms'_initial-state_shifts_from_this_one_eV": [-0.07, 0.16], "correction_for_the_hole's_images_already_included_eV": 2.24}}, {"line": "F 1s", "atom": "F3", "which_is": "F in IF5 (which has no bond to the surface), bonded to I", "atoms_like_it_with_itself": 1, "bond_lengths_ang": {"I": [1.83]}, "height_over_the_clean_face's_outermost_heavy_atom_ang": 3.4, "doubt": "Its energy was slow to settle, probably as electrons drifted into a level that the hole pulls down. So every functional's value may include some or all of that transfer, and a measured line may be split, or lie higher. ", "binding_energy_eV": {"r²SCAN": 692.7, "HSE06": 692.75, "PBEsol": 692.53}, "shifts": [{"from": "free IF5's F bonded to I (the one at 693.90 eV in r²SCAN, 1.83 Å from its heavy neighbour)", "eV": {"r²SCAN": -1.21, "HSE06": -1.16, "PBEsol": -1.26}, "initial-state_part_in_r²SCAN_eV": -0.43, "final-state_part_in_r²SCAN_eV": -0.78}], "in_r²SCAN": {"bader_charge_without_and_with_the_hole_e": [-0.58, 0.07], "species'_gain_of_bader_electrons_with_the_hole": 0.14, "correction_for_the_hole's_images_already_included_eV": 2.33}}], "agreement_of_the_functionals": {"shifts_whose_sign_they_agree_on": 3, "shifts_whose_sign_they_disagree_on": 0, "their_mean_span": "0.10 eV, or 9% of the shifts' mean size"}, "structure": {"about": "In Å, with z along the outward normal. The atoms with lines are numbered, and the rest of the species and the slab's nearest atoms follow.", "cell_ang": [[12.857, 0.0, 0.0], [-2.052, 12.692, 0.0], [0.0, 0.0, 22.0]], "atoms": ["I1 0.00 0.00 0.00", "F2 -0.42 -1.83 -0.22", "F3 -0.49 -0.39 1.72", "F -1.91 0.36 -0.12", "F 1.71 -0.42 0.68", "F 0.18 1.74 0.78", "H -2.35 1.72 -1.25", "H 1.35 2.81 -0.82", "H 2.60 -1.01 -1.66", "O -2.24 2.24 -2.06", "O 1.69 -1.11 -1.98", "O 1.40 2.30 -1.63", "O -1.48 0.05 -3.42", "O -0.08 -2.09 -3.69", "Si -2.33 1.43 -3.47", "O -2.60 -2.33 -2.99"]}, "run_times": ["the ground state of a slab in VASP, in PBEsol and then r²SCAN and then HSE06, with its answer to a field (118 atoms): 1,244 s on 16 vCPUs (Intel Xeon).", "a core hole of a slab in VASP, in PBEsol and then r²SCAN and then HSE06, 3 runs (118 atoms): 719 to 1,141 s each on 16 vCPUs (AMD EPYC, Intel Xeon)."]}